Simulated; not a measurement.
{"formula": "Sc5MgPt4", "space_group": "P4/mmm", "property": "optical response and colour of a metal", "method": {"name": "r²SCAN", "program": "dft", "known_error": "In our tests on 21 metals, its reflectance near 633 nm missed the measured one by 4 percentage points in the median, but by 19 to 28 in copper, TiN and AuAl₂, and in an earlier test by 38 in VN."}, "notes": ["The spectrum is that of independent particles, without local fields or spin–orbit coupling. The free electrons' damping isn't calculated, but taken as 0.1 eV. The transitions between bands are smeared by 0.1 eV, and their lifetimes, which would smooth peaks and dips, are left out.", "A reflectance is a flat surface's at normal incidence, and the colour is that of its mirror reflection in daylight. They and ε are means over polarisations. The film is free-standing and has that mean ε, and the sunlight is AM1.5G. The sphere is far smaller than the wavelength, and a value for a range is a mean over photon energy. The dip is the lowest clear local minimum from 390 to 750 nm, and its place is only rough.", "The lowest plasmon is taken as the first energy at which ε₁ rises through zero with an ε₂ under 2, or under 5 if that zero is sharp. The strongest peak of energy loss can lie far higher. Over 8 eV ε₁ often grazes zero, so the plasmon can be many eV wide, and another zero could have counted. Its energy hasn't been tested against measurement."], "structure": {"cell": {"a": 3.386, "c": 16.197}, "sites": [["Sc", "1a", 0, 0, 0], ["Sc", "2g", 0, 0, 0.1913], ["Sc", "2g", 0, 0, 0.3813], ["Mg", "1d", 0.5, 0.5, 0.5], ["Pt", "2h", 0.5, 0.5, 0.0958], ["Pt", "2h", 0.5, 0.5, 0.2899]], "relaxed_in": "r²SCAN", "starting_structure": "a calculated one from the Alexandria database"}, "values": {"unscreened_plasma_energy_of_free_electrons_eV": 5.24, "least_unscreened_plasma_energy_over_polarisations_eV": 3.21, "polarisation_of_plasmon_and_onset": "across c", "lowest_plasmon_eV": 12.21, "interband_onset_eV": null, "reflectance_percent": {"450 nm": 33, "550 nm": 49, "633 nm": 58, "650 nm": 59}, "permittivity_at_633_nm": {"ε1": -5.8, "ε2": 10}, "dip_in_reflectance": {"wavelength_nm": 390, "reflectance_percent": 24}, "interband_ε2": {"0.5 eV": 57, "0.75 eV": 27, "1 eV": 28, "1.25 eV": 19, "1.5 eV": 13, "2 eV": 9.6, "3 eV": 4.9, "5 eV": 15}, "plasmonic_quality_−ε1/ε2_at_633_nm": 0.57, "colour_CIELAB": {"L*": 76, "a*": 2, "b*": 19, "C*": 19}, "sunlight_absorbed_by_an_opaque_piece_percent": 38, "daylight_through_a_10_nm_film_percent": 45, "width_of_hyperbolic_range_eV": 0.0, "absorption_of_a_small_sphere_in_water_um2_per_um3": {"400 to 700 nm": 29, "700 to 1350 nm": 6.2}, "mean_interband_ε2_from_800_to_2500_nm": 26}, "ground_state": {"method": "r²SCAN", "program": "dft", "energy_above_hull_meV_per_atom": 66, "magnetic_order": "none"}, "notes_on_the_results": {"notes": ["The free electrons' plasma energy is 5.24 eV (6.0 across c and 3.2 along c). The plasmon is given for light polarised across c, where the crystal conducts best. That polarisation's ε₁ first rises through zero at 2.56 eV, but with an ε₂ of 6.0 that is too damped to count as a plasmon. The lowest zero that is sharp, or has little loss, is the plasmon at 12.21 eV.", "Up to 8 eV, the mean ε₂ of the transitions between bands has a local peak of 15 at 5.0 eV. For light polarised across c, the ε₂ of the transitions between bands is already over 1 at 0.3 eV, the lowest energy that is looked at, so no onset is given. A clear window, in which it stays under 1 just above the plasmon, is looked for only where the plasmon lies under 5 eV.", "At 633 nm, depending on the polarisation, it reflects 57% across c and 59% along c, a contrast of 2 points.", "Between 0.5 and 5 eV, a small sphere of it in water absorbs with its most prominent peak at 2.72 eV, where its cross-section for each volume is 37 μm² per μm³ and ε is −2.2 + 6.3i for the polarisation that absorbs most. The sphere's plasmon needs ε₁ near −3.5 and a small ε₂.", "From 2.57 eV to 2.91 eV, ε₁ is negative for one polarisation and positive for another, and that is the widest of several such stretches. But to count as hyperbolic it has to be larger in size than ε₂ in both, and no such range is 0.05 eV wide. Within that stretch it comes nearest at 2.79 eV, where ε is 1.2 + 5.2i across c and −1.4 + 5.9i along c."]}, "run_times": {"this_property": ["r²SCAN single point with independent-particle optics (10 atoms, 324 k-points, 162-point k-mesh for the optics, 175 bands, k·p interpolation between the k-points): 2.2 min on 4 vCPUs (AMD EPYC)."]}}